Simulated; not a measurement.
{"formula": "CaGa2Al", "space_group": "Cmcm", "property": "relaxed structure and formation energy", "method": {"name": "r²SCAN", "program": "dft", "known_error": "On alloys and other crystals with few anions or none in our tests, it missed measured formation enthalpies by 0.05 eV per atom and volumes by 1.5% on average. Its competing phases and elements may have used any of our builds. Put on one zero, their energies agreed within 0.13 meV per atom in nine of ten, but about one magnetic run in fifty ended in another state."}, "notes": ["A learned potential took the relaxation's first steps, and DFT finished it. No distortion of lower symmetry was looked for, except any that an order of spins or orbitals brings, so the crystal may be unstable against one.", "The hull is built from a list of measured and predicted phases of these elements, in the same method. Most of those were relaxed by a learned potential and then loosely by DFT, which in a few left the potential's cell as it was.", "The states at the Fermi level are averaged over about 0.1 eV.", "The formation energy is relative to fcc Ca, α-Ga and fcc Al."], "structure": {"cell": {"a": 4.344, "b": 11.023, "c": 6.724}, "sites": [["Ca", "4c", 0, 0.081, 0.25], ["Ga", "8f", 0, 0.3808, 0.0534], ["Al", "4c", 0, 0.7939, 0.25]], "relaxed_in": "r²SCAN", "before_relaxation": {"source": "a calculated one from the Alexandria database", "space_group": "Cmcm", "cell": {"a": 4.425, "b": 11.043, "c": 6.764}, "sites": [["Ca", "4c", 0, 0.0819, 0.25], ["Ga", "8f", 0, 0.3791, 0.0518], ["Al", "4c", 0, 0.7956, 0.25]]}}, "values": {"formation_energy_eV_per_atom": -0.377, "energy_above_hull_meV_per_atom": 102, "cohesive_energy_eV_per_atom": 3.22, "band_gap_eV": 0.0, "states_at_fermi_level_per_eV_per_atom": 0.34, "unenhanced_sommerfeld_coefficient_mJ_per_K2_per_mol_of_atoms": 0.8, "density_g_per_cm3": 4.26, "volume_Å3_per_atom": 20.12, "magnetic_order": "none", "dimensions_of_bonding": 3, "is_polar": false, "nearest_neighbours_Å": {"Ga–Ga": 2.64, "Ga–Al": 2.72, "Ca–Ga": 3.01}, "neighbours": {"Ca": "10 Ga (4 at 3.01, 4 at 3.37 and 2 at 3.56 Å) and 3 Al (1 at 3.16 and 2 at 3.20 Å)", "Ga": "2 Ga at 2.64 and 2.73 Å, 3 Al (2 at 2.72 and 1 at 2.81 Å) and 5 Ca (2 at 3.01, 2 at 3.37 and 1 at 3.56 Å)", "Al": "6 Ga (4 at 2.72 and 2 at 2.81 Å) and 3 Ca (1 at 3.16 and 2 at 3.20 Å)"}, "shortest_distances_of_other_pairs_Å": {"Ca–Ca": 3.81}, "lowest_mixture_of_other_formulas": [{"formula": "CaGa2Al2", "space_group": "I4/mmm", "share_of_atoms": 0.625, "formation_energy_eV_per_atom": -0.405, "structure_is_from": "the Materials Project"}, {"formula": "CaGa2", "space_group": "P6_3/mmc", "share_of_atoms": 0.375, "formation_energy_eV_per_atom": -0.601, "structure_is_from": "the Materials Project"}], "energy_above_that_mixture_meV_per_atom": 102}, "notes_on_the_results": {"notes": ["Another structure of this formula, one from Alexandria in space group Pnma, lies 85 meV per atom below the crystal. That structure has a formation energy of −0.462 eV per atom and 21.1 Å³ per atom, and is listed with 16 atoms in its primitive cell. On its own mesh of k-points, that structure's gap is zero in r²SCAN.", "No moments survive from a start with parallel spins."]}, "run_times": {"relaxation_and_ground_state": ["The learned potential PET-MAD, first guess at the structure, which DFT may not use (8 atoms): 16 s on 4 vCPUs (Intel Xeon).", "r²SCAN single point, 4 runs (8 atoms): from 8 s (192 k-points, light settings) to 20 s (576 k-points) on 4 vCPUs (Intel Xeon), summing to 52 s.", "r²SCAN relaxation, 2 runs (8 atoms): 8 s (240 k-points, 6 steps) and 11 s (576 k-points, 5 steps) on 16 vCPUs (Intel Xeon).", "r²SCAN single point with band energies (8 atoms, 300 k-points, bands at 244 k-points): 6 s on 16 vCPUs (Intel Xeon).", "Together these used 11 vCPU-minutes."]}}